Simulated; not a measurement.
{"title": "Selective deposition: the packing of a layer of aniline on GaN(0001), with OH on three in four of the top Ga atoms and H₂O on the rest", "series": [{"series": "Selective deposition: a layer of aniline on each surface", "what_changes": "the surface"}, {"series": "Selective deposition: a layer of each inhibitor on GaN(0001), with OH on three in four of the top Ga atoms and H₂O on the rest", "what_changes": "the inhibitor"}], "layer": "a layer of C₆H₆N from aniline, held by N–Ga bonds, in place of some of the face's OH", "equation": "aniline + OH* → C₆H₆N* + H₂O", "notation": "A star marks what is bound to the surface.", "method": {"slab": "The slab was cut from the bulk crystal, with 4 bilayers, and H on three in four of the back's N atoms, which fills its bands. The lowest 2 bilayers and those H are held. The top's arrangement is the lowest in DFT of several that annealing with the learned potential PET-MAD-S proposed. For this record DFT relaxed all but the 57 held atoms of the slab's 132 (Ga₄₈N₄₈H₂₄O₁₂), in a periodic cell of 11.01 by 11.01 Å at 120° (1.05 nm²) that is 32.5 Å high.", "dft": "Plane-wave PAW DFT, with a cutoff of 540 eV (around which the plane waves fade out), a 2×2 mesh of k-points shifted from Γ by 0.5 and 0.5 of a step, Gaussian smearing of 0.01 eV and a dipole correction. Each gas is one molecule in a box, at the same cutoff. Structures were converged on r²SCAN+rVV10's own forces, nearly always to 0.04 eV/Å, and to 0.1 unless a doubt says otherwise, by our optimiser, in which a learned potential only chooses the next point. Each energy is then a single point with a search for lower electronic states, magnetic ones included. The values in HSE06-D3(BJ), optB88-vdW, rev-vdW-DF2 and ωB97M-V are such single points on r²SCAN+rVV10's structures, and not those methods' own minima or saddles.", "form": "Its form is the product of a first reaction on the clean face: condensation of its N–H with the face's O–H group.", "search": "Molecules were added one at a time, from 333 starts in all, which the potential PET-MAD (PET-MAD-S 1.6, learned from r²SCAN without spin), with D3(BJ) added, relaxed and ranked. In that search each took the lowest site that was left, and the earlier ones kept theirs, though DFT may have preferred other sites at each coverage. The best were also annealed from 450 K with a second learned potential. At each listed coverage DFT took a few steps from the best few of each search, and relaxed the lowest. A lower packing may exist."}, "known_errors": ["This method's transition states missed our check against measurements: r²SCAN+rVV10 put 18 of 19, mostly of small molecules on silicon and metals, lower against the gas than experiments do, and was off by 0.38 eV on average (76% of their mean size, or 3.7 decades in a rate at 250 °C), and rev-vdW-DF2 by 0.30 eV (59%). A second check judged r²SCAN+rVV10's mean errors by pass marks that we fixed beforehand. Its measurements are mostly of small molecules, and its desorptions mostly of weakly bound ones, near 200 K. The 55 free-energy barriers to desorption from metals were 22% off, mostly too high, which passes, but is no better than guessing one value for all (rev-vdW-DF2 was 30% off, mostly too low, and misses). Without Au and Ag r²SCAN+rVV10's error is 32%, which would miss. The 31 on bare oxides and graphite were 18% off, which passes (rev-vdW-DF2 was 29% off, and misses). The 20 prefactors of desorption were 1.5 decades off, mostly too high, which only just passes, but is no better than guessing one value for all. The 16 free-energy barriers to a first reaction on metals were 26% off, mostly too low, which misses (rev-vdW-DF2 was 26% off, mostly too low, and misses). The 14 free-energy barriers to a layer's decomposition on metals were 51% off, mostly too high, which misses, and is no better than guessing one value for all (rev-vdW-DF2 was 50% off, and misses). The worst was four times too high, in a perfect layer that left its fragments no free site, and 3 more layers gave no value. The 10 chances that a precursor reacts at a collision were 4.2 decades off, too high in 8, which misses, and is no better than guessing one value for all (rev-vdW-DF2 was 4.0 decades off, too high in 8, and misses). About half of those references are our estimates from the dose that saturates a face, whereas the calculation is for its best site. The 12 chances that H₂ or CH₄ reacts at a collision with a metal were 1.6 decades off, too high in 12, which passes (rev-vdW-DF2 was 1.0 decades off, too high in 10, and passes). The 43 full layers' densities were 27% off, which misses. On metals the outcome was right for 42 of 43 molecules that react on heating, and 18 of 27 that leave whole, which misses. Another 5 of its slowest cases hadn't ended. No rate was checked for a precursor of Mo, Ru or Hf, on a native oxide, or for any precursor on a layer.", "Of 30 random early layers that were searched again, twice as hard and from another seed, 28 (nine on conductors) were compared in r²SCAN+rVV10, as the other two had since been given another form. The full layer's count changed in 10 (36%), by one molecule in seven and by two in three, so its density is rough. At the same coverage the mean energy of adding moved by 0.05 eV on average (4% of its mean size), either way. The first molecule's moved by over 0.1 eV in five, and by 0.69 eV (32%) at most.", "The slab is undoped, so the field of the crystal's spontaneous polarisation isn't screened by carriers.", "Every molecule takes one form, that of the first on the clean face, and counts only if it lies about as close to the face as that. Later reactions, such as further bonds to the face or cross-links, are left out, as are the barriers to adding each molecule. The cell holds a whole number of molecules, so the density comes in steps of 0.95 per nm². A real layer has disorder and gaps that so small a cell can't show.", "Energies are electronic ones, extrapolated to no smearing, with no zero-point, thermal or entropy terms and no spin–orbit coupling. They hold for this slab and coverage, and the slab's size wasn't varied for this case.", "These are calculated steps on ideal slabs, and no forecast of whether or where a film grows, even where the methods agree. A rule that we built on such steps called 22 of 50 published cases of selective deposition rightly (44%), where always saying “no selectivity” gets 25.", "The GaN slab isn't in its lowest form. The values here count from the slab as it was prepared, unless they say otherwise."], "doubts": ["Some of these results are doubtful; see the notes after them."], "coverages": {"about": "An energy of adding is the equation's, for each molecule that was added since the row before, and is negative where that is favourable. Heights are those of each molecule's top atom above the clean face's four highest heavy atoms. The hidden share and the widest opening (a circle's diameter) are of the molecules' van der Waals spheres, seen from straight above. The spacing is the mean distance to the nearest molecule's foot. Charges are Bader's, for each molecule's largest fragment. All but the energies are r²SCAN+rVV10's.", "in_order": [{"molecules": 0, "per_nm2": 0.0, "protons_on_the_face": {"O–H": 15}, "dipole_e_Å": -1.27, "levels_from_the_vacuum_eV": {"highest_filled": -6.6, "lowest_empty": -3.57}}, {"molecules": 1, "per_nm2": 1.0, "energy_of_adding_eV": {"r²SCAN+rVV10": 0.07, "rev-vdW-DF2": 0.11, "optB88-vdW": -0.02, "HSE06-D3(BJ)": -0.06, "ωB97M-V": -0.04}, "bonds_to_the_face": {"N–Ga": {"for_each_molecule": 1.0, "mean_Å": 2.07}}, "hydrogen_bonds": {"its N–H to the face's O": {"for_each_molecule": 2.0, "mean_Å": 1.9}}, "formulas_after_protons_moved": {"C₆H₇N": 1}, "heights_Å": [4.5], "spacing_Å": 11.0, "hidden_share": 0.29, "widest_opening_Å": 6.8, "charge_e": 0.14, "protons_on_the_face": {"O–H": 13}, "dipole_e_Å": -1.14, "levels_from_the_vacuum_eV": {"highest_filled": -6.31, "lowest_empty": -3.35}}, {"molecules": 2, "per_nm2": 1.9, "bonds_to_the_face": {"N–Ga": {"for_each_molecule": 1.0, "mean_Å": 2.08}}, "hydrogen_bonds": {"its N–H to the face's O": {"for_each_molecule": 2.0, "mean_Å": 1.94}}, "formulas_after_protons_moved": {"C₆H₇N": 2}, "heights_Å": [4.6, 4.7], "spacing_Å": 5.8, "hidden_share": 0.55, "widest_opening_Å": 5.5, "charge_e": 0.15, "protons_on_the_face": {"O–H": 11}, "dipole_e_Å": -1.08, "levels_from_the_vacuum_eV": {"highest_filled": -6.11, "lowest_empty": -3.24}}, {"molecules": 3, "per_nm2": 2.9, "is": "the full layer", "bonds_to_the_face": {"N–Ga": {"for_each_molecule": 1.0, "mean_Å": 2.09}}, "hydrogen_bonds": {"its N–H to the face's O": {"for_each_molecule": 2.0, "mean_Å": 1.87}}, "formulas_after_protons_moved": {"C₆H₇N": 3}, "heights_Å": [4.8, 5.0, 5.1], "spacing_Å": 3.9, "hidden_share": 0.71, "widest_opening_Å": 3.7, "charge_e": 0.14, "protons_on_the_face": {"O–H": 9}, "dipole_e_Å": -0.98, "levels_from_the_vacuum_eV": {"highest_filled": -5.92, "lowest_empty": -3.06}}, {"molecules": 4, "per_nm2": 3.8, "is": "one more than the full layer", "bonds_to_the_face": {"N–Ga": {"for_each_molecule": 1.0, "mean_Å": 2.05}}, "hydrogen_bonds": {"its N–H to the face's O": {"for_each_molecule": 1.8, "mean_Å": 1.85}, "the face's O–H to its N": {"for_each_molecule": 0.2, "mean_Å": 1.94}}, "formulas_after_protons_moved": {"C₆H₇N": 3, "C₆H₆N": 1}, "heights_Å": [4.8, 5.0, 5.3, 5.3], "spacing_Å": 3.4, "hidden_share": 0.86, "widest_opening_Å": 2.0, "charge_e": -0.05, "protons_on_the_face": {"O–H": 8}, "dipole_e_Å": -1.04, "levels_from_the_vacuum_eV": {"highest_filled": -4.83, "lowest_empty": -3.17}}]}, "full_layer": {"criterion": "By our own criterion the layer is full once further molecules would each gain over 0.5 eV less than the first, on average. That is the least limit that we use.", "molecules": 3, "per_nm2": 2.9, "count_by_each_method_among_the_listed_coverages": {"r²SCAN+rVV10": 3, "rev-vdW-DF2": 3, "optB88-vdW": 3, "HSE06-D3(BJ)": 3, "ωB97M-V": 3}}, "values": [{"quantity": "the energy of adding the first molecule", "eV": {"r²SCAN+rVV10": 0.07, "rev-vdW-DF2": 0.11, "optB88-vdW": -0.02, "HSE06-D3(BJ)": -0.06, "ωB97M-V": -0.04}, "agreement": "The slab's 5 methods with dispersion disagree on the sign, and span 0.17 eV, or 243% of r²SCAN+rVV10's value."}, {"quantity": "the mean energy of adding a molecule, up to the full layer", "eV": {"r²SCAN+rVV10": 0.09, "rev-vdW-DF2": 0.12, "optB88-vdW": -0.04, "HSE06-D3(BJ)": -0.04, "ωB97M-V": -0.05}, "agreement": "The slab's 5 methods with dispersion disagree on the sign, and span 0.17 eV, or 189% of r²SCAN+rVV10's value."}], "structure": {"about": "The full layer as r²SCAN+rVV10 relaxed it, in Å, without the hydrogens on carbon. The vacuum lies along +z.", "cell_in_the_plane": [[11.01, 0.0], [-5.5, 9.53]], "molecules": ["N 2.03 9.09 17.42; C 1.67 9.72 18.68; C 0.58 9.24 19.39; C 0.30 9.76 20.65; C 1.11 10.75 21.20; C 2.19 11.22 20.48; C 2.48 10.71 19.22; H 3.05 8.91 17.45", "N 6.93 6.15 17.43; C 7.61 6.46 18.67; C 7.36 7.66 19.31; C 7.99 7.94 20.52; C 8.85 7.00 21.09; C 9.06 5.79 20.46; C 8.43 5.50 19.25; H 6.77 5.12 17.44", "N 4.12 4.39 17.46; C 4.48 4.91 18.77; C 5.29 4.15 19.61; C 5.59 4.62 20.88; C 5.08 5.83 21.33; C 4.24 6.56 20.50; C 3.93 6.11 19.23; H 3.09 4.40 17.42"], "atoms_of_the_face_that_they_are_bonded_to": "Ga 4.56 4.76 15.43; Ga 1.82 9.53 15.40; Ga 7.36 6.37 15.40; H 4.35 3.37 17.47; H 1.65 8.12 17.43; H 6.02 6.65 17.47"}, "notes_on_the_results": {"doubts": ["By r²SCAN+rVV10 this form wouldn't be taken up in 100 s at 100 Pa and then stay for a second, between 100 and 300 °C, so the layer may not form.", "A proton moved as the first molecule relaxed, so that its energy is that of C₆H₇N, and not quite its equation's.", "Its first molecule's energy is +0.07 eV in r²SCAN+rVV10, where the separate calculation of its reactions on the clean face gave +0.49, at another site or in another pose or cell."]}, "run_times": ["search for a layer's packing with the learned potential PET-MAD and D3(BJ), 6 runs (145 to 210 atoms): 490 to 873 s each on 32 vCPUs (AMD EPYC).", "r²SCAN+rVV10 relaxation, with the learned potential PET-MAD choosing the steps, 4 runs (132 to 165 atoms): 108 to 803 s each on 16 vCPUs (AMD EPYC, Intel Xeon).", "r²SCAN+rVV10 single point, with a search for lower electronic states, 9 runs (132 to 187 atoms): 171 to 938 s each on 16 vCPUs (AMD EPYC, Intel Xeon).", "anneals by molecular dynamics, and relaxations with a learned potential, and not DFT, 5 runs (143 to 187 atoms): 143 to 246 s each on one shared H100.", "r²SCAN+rVV10 start of a relaxation, with the learned potential PET-MAD choosing the steps, 25 runs (143 to 187 atoms): 69 to 410 s each on 16 vCPUs (AMD EPYC, Intel Xeon).", "r²SCAN+rVV10 relaxation of a molecule in the DFT code, with the learned potential PET-MAD choosing the steps, 2 runs (3 to 14 atoms): 20 to 37 s each on 8 vCPUs (AMD EPYC, Intel Xeon).", "r²SCAN+rVV10 single point of a molecule in the DFT code, with a search for lower electronic states, 2 runs (3 to 14 atoms): 36 to 42 s each on 8 vCPUs (AMD EPYC, Intel Xeon).", "search for a layer's weakest molecule with the learned potential PET-MAD and D3(BJ), 2 runs (171 to 184 atoms): 111 to 224 s each on 16 vCPUs (AMD EPYC, Intel Xeon).", "rev-vdW-DF2 single point, with a search for lower electronic states, 5 runs (132 to 176 atoms): 117 to 302 s each on 16 vCPUs (AMD EPYC, Intel Xeon).", "optB88-vdW single point, with a search for lower electronic states, 5 runs (132 to 176 atoms): 120 to 490 s each on 16 vCPUs (AMD EPYC, Intel Xeon).", "HSE06-D3(BJ) single point, with a search for lower electronic states, 5 runs (132 to 176 atoms): 858 to 2,641 s each on 16 vCPUs (AMD EPYC, Intel Xeon).", "ωB97M-V single point, with a search for lower electronic states (132 atoms): 3,794 s on 16 vCPUs (Intel Xeon).", "a run of the DFT code that needed more memory, 4 runs (143 to 176 atoms): 1,400 to 3,253 s each on 16 vCPUs (AMD EPYC, Intel Xeon).", "ωB97M-V single point, with a search for lower electronic states, 4 runs (143 to 176 atoms): 1,798 to 5,094 s each on 32 vCPUs (AMD EPYC, Intel Xeon).", "rev-vdW-DF2 single point of a molecule in the DFT code, with a search for lower electronic states, 2 runs (3 to 14 atoms): 19 to 49 s each on 8 vCPUs (AMD EPYC, Intel Xeon).", "optB88-vdW single point of a molecule in the DFT code, with a search for lower electronic states, 2 runs (3 to 14 atoms): 20 to 35 s each on 8 vCPUs (AMD EPYC, Intel Xeon).", "HSE06-D3(BJ) single point of a molecule in the DFT code, with a search for lower electronic states, 2 runs (3 to 14 atoms): 27 to 53 s each on 8 vCPUs (AMD EPYC, Intel Xeon).", "ωB97M-V single point of a molecule in the DFT code, with a search for lower electronic states, 2 runs (3 to 14 atoms): 63 to 147 s each on 8 vCPUs (AMD EPYC, Intel Xeon)."]}